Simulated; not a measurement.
{"formula": "In2GeSe", "space_group": "I-42d", "property": "surface energy and band edges", "of": {"face": "(1 0 1)", "termination": "half a plane of In, with Se at 0.69 Å beneath it as cut"}, "method": {"name": "r²SCAN+rVV10 on a slab, with HSE06 for the band edges that are marked so", "program": "dft", "known_error": "In our tests on ten faces, ionisation energies were on average 0.4 eV off in HSE06 and 0.8 in r²SCAN, and up to 1.1 and 1.7 too low (MgO), and seven faces' affinities 0.3 and 0.4 eV off on average, and up to 0.9 and 1.2; the surface energy is untested."}, "notes": ["The band edges are the crystal's own, and leave out the face's states in the gap.", "The cut leaves half of one plane on each side, and a face that ends in a whole plane can have very different values.", "The cut breaks 7.1 In–Se (2.74 Å) and 2.4 In–Ge (2.59 Å) bonds per nm², for the two new faces together.", "The slab is bare and stoichiometric. A learned potential (PET-OMat) chose its cut and starting positions, from which r²SCAN+rVV10 relaxed it, with its middle held. A reconstruction may have been missed."], "caution": "Some of these results are doubtful; see the notes after them.", "structure": {"cell": {"a": 6.122, "c": 12.458}, "sites": [["In", "8d", 0.2283, 0.25, 0.125], ["Ge", "4a", 0, 0, 0], ["Se", "4b", 0, 0, 0.5]], "relaxed_in": "r²SCAN+rVV10", "starting_structure": "a calculated one from the Alexandria database", "slab": {"atoms": 64, "thickness_A": 22.0, "surface_cell": {"a": 6.12, "b": 13.88, "gamma": 90.0}}}, "values": {"surface_energy_J_per_m2": 0.75, "ionisation_energy_eV": 4.99, "electron_affinity_eV": 4.77, "ionisation_energy_hse06_eV": 5.08, "electron_affinity_hse06_eV": 4.59, "filled_surface_states_above_valence_top_eV": 0.32, "tensile_surface_stress_averaged_over_directions_N_per_m": 1.4, "outer_atoms_move_out_from_slab_middle_A": {"In": -0.53}}, "ground_state": {"method": "r²SCAN+rVV10", "program": "dft", "energy_above_hull_meV_per_atom": 15, "magnetic_order": "none"}, "notes_on_the_results": {"notes": ["Relaxing forms new Ge–Se bonds of 2.59 Å.", "It moves In atoms by up to 1.5 Å, so the values are of a face that has rearranged, and may no longer end as it was cut.", "Another cut of this face gives 0.7 J/m², as the mean of its two sides.", "Another cut of this face, which the learned potential puts about as low or lower, wasn't calculated to the end or failed a check.", "The remaining notes are on the crystal's structure and ground state.", "In r²SCAN+rVV10, a gap as narrow as this crystal's is often half the real one, or less."]}, "run_times": {"this_property": ["The learned potential PET-OMat, first guess at the structure, which DFT may not use (8 atoms): 11 s on 4 vCPUs (AMD EPYC).", "The learned potential PET-OMat, screening and relaxations of candidate slabs, 3 runs (at most 128 atoms): from 48 s (1 face) to 4.3 min (13 faces) on 16 vCPUs, summing to 6.2 min.", "r²SCAN+rVV10 relaxation in a fixed cell, 8 runs (cell with vacuum): from 27 s (24 atoms, 9 k-points, 6 steps) to 2.8 min (64 atoms, 8 k-points, 8 steps) on 16 vCPUs (AMD EPYC), summing to 12 min.", "r²SCAN+rVV10 single point, 7 runs: from 20 s (8 atoms, 150 k-points) to 69 s (24 atoms, 16 k-points, cell with vacuum) on 4 vCPUs, summing to 5.0 min.", "r²SCAN+rVV10 single point, 16 runs: from 26 s (16 atoms, 84 k-points) to 5.9 min (64 atoms, 40 k-points, cell with vacuum) on 16 vCPUs (AMD EPYC), summing to 23 min.", "r²SCAN+rVV10 single point with band energies, 4 runs (cell with vacuum): from 62 s (32 atoms, 25 k-points, bands at 16 k-points) to 4.4 min (64 atoms, 12 k-points, bands at 17 k-points) on 16 vCPUs (AMD EPYC), summing to 9.9 min.", "r²SCAN+rVV10 single point with band energies (8 atoms, 75 k-points, bands at 1 k-point): 11 s on 4 vCPUs (AMD EPYC).", "HSE06 single point (8 atoms, 75 k-points): 15 s on 16 vCPUs (AMD EPYC).", "HSE06 single point with band energies (8 atoms, 75 k-points, bands at 3 k-points): 75 s on 16 vCPUs (AMD EPYC).", "HSE06 single point, 2 runs (24 atoms, 9 k-points, cell with vacuum): 8.6 to 10 min each on 16 vCPUs (AMD EPYC).", "HSE06 single point, 2 runs (48 atoms, 6 k-points, cell with vacuum): 36 min to 3.0 h each on 32 vCPUs (AMD EPYC).", "Together these used 135 vCPU-hours.", "These runs were for 5 cuts of its faces together."]}}